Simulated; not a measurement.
{"formula": "CoZn5", "space_group": "Cmmm", "property": "electric field gradients and quadrupole couplings", "method": {"name": "r²SCAN", "program": "dft", "known_error": "In our tests on 74 crystals, none a known magnet or with a U, 83 quadrupole couplings lay typically 10% from the measured ones, but small ones can be far off, and in four salts with nearly degenerate d orbitals Fe's Mössbauer splittings were mostly 1.6 to 3 times too large."}, "notes": ["The gradients are for atoms at rest. Vzz is the tensor's principal value of largest size. A coupling is the size of eQVzz/h, for the isotope's tabulated quadrupole moment Q (Stone, IAEA, INDC(NDS)-0833, 2021). A site's number counts its element's sites in the structure's order.", "The gradients are those of the magnetic state, whose order, uneven filling of the orbitals or slight distortion can give a site a gradient or an asymmetry that the structure's symmetry forbids. Where it makes a site's atoms differ, the largest is given. An NQR line leaves out the hyperfine field of that order, which would split it.", "The remaining notes are on the crystal's structure and ground state.", "r²SCAN puts the magnetic metals Cr, Fe and Co too low in energy beside many of their compounds, so one that has been made can seem unstable, most of all where that element is among its competing phases.", "r²SCAN can give a metal moments that are too large, or that the real one lacks, and can choose the wrong order."], "caution": "Some of these results are doubtful; see the notes after them.", "structure": {"cell": {"a": 3.598, "b": 11.533, "c": 3.79}, "sites": [["Co", "2a", 0, 0, 0], ["Zn", "2c", 0.5, 0, 0.5], ["Zn", "4i", 0, 0.338, 0], ["Zn", "4j", 0, 0.164, 0.5]], "relaxed_in": "r²SCAN", "starting_structure": "a calculated one from the Alexandria database"}, "values": {"sites": {"Co": {"Vzz_1e21_V_per_m2": 7.58, "asymmetry": 0.27, "Vzz_axis": "along a", "isotope": "59Co", "quadrupole_coupling_size_MHz": 77.0, "highest_NQR_line_MHz": 16.4}, "Zn1": {"Vzz_1e21_V_per_m2": 3.26, "asymmetry": 0.32, "isotope": "67Zn", "quadrupole_coupling_size_MHz": 9.62, "highest_NQR_line_MHz": 2.83}, "Zn2": {"Vzz_1e21_V_per_m2": 0.85, "asymmetry": 0.15, "isotope": "67Zn", "quadrupole_coupling_size_MHz": 2.5, "highest_NQR_line_MHz": 0.748}, "Zn3": {"Vzz_1e21_V_per_m2": 2.31, "asymmetry": 0.45, "isotope": "67Zn", "quadrupole_coupling_size_MHz": 6.81, "highest_NQR_line_MHz": 1.97}}}, "ground_state": {"method": "r²SCAN", "program": "dft", "energy_above_hull_meV_per_atom": 64, "magnetic_order": "antiferromagnetic"}, "notes_on_the_results": {"notes": ["By Löwdin's projections, Co's d orbitals hold 8.13 electrons, and dxy + dx²−y² − (dxz + dyz)/2 − dz² is +0.27, with z along the axis of Vzz. These counts move charge from anions to cations, so they compare only between sites with like neighbours, and to about 0.03 electron. A positive imbalance makes Vzz more positive, but uneven p orbitals, which aren't counted, often outweigh it.", "At Zn1, Zn2 and Zn3, a coarser mesh of k-points may change the gradient by up to a quarter, or by 0.04 × 10²¹ V/m² where it is small."]}, "run_times": {"this_property": ["r²SCAN single point with electric field gradients, 2 runs (12 atoms, spin-polarised): 25 s (600 k-points) and 51 s (1,152 k-points) on 16 vCPUs (AMD EPYC).", "r²SCAN single point (12 atoms, 600 k-points, spin-polarised): 35 s on 16 vCPUs (AMD EPYC).", "Together these used 30 vCPU-minutes."]}}